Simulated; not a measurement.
{"formula": "Mo0.65Pt0.35S2", "space_group": "R3m", "property": "random alloy", "of": {"alloy": "Mo1-xPtxS2", "x": 0.35}, "method": {"name": "r²SCAN+rVV10 on a special quasirandom cell of 60 atoms, at 0 K and without the entropy of mixing; the gap is HSE06's without spin–orbit coupling, from that cell's highest filled level to its lowest empty one", "program": "The DFT code, and icet 4.0 for the arrangement", "known_error": "We have no test on such magnets, and in our tests on 44 magnetic insulators of 3d metals HSE06 missed the measured gap by 0.7 eV on average."}, "notes": ["The gap is that of one small arrangement, whose outermost levels may lie on a few atoms, so it can differ in a larger cell.", "Without a U, r²SCAN's gap in a compound with moments on an open d shell can be several times too narrow, or missing.", "HSE06 can hold up the moments of an open d shell, and open a false gap in a compound that is really a metal, or make a real gap far too wide.", "Spin–orbit coupling is left out, which may narrow the gap.", "The distances are means over each shared site's 6 nearest atoms in the structure that is given, and leave out any bond that the cell has formed since.", "The formation energy is relative to bcc Mo, fcc Pt and orthorhombic S₈."], "caution": "Some of these results are doubtful; see the notes after them.", "values": {"band_gap_eV": 0.58, "mixing_energy_meV_per_atom": -6.7, "interaction_parameter_eV_per_shared_site": -0.089, "formation_energy_eV_per_atom": -0.596, "net_spin_moment_μB_per_atom": 0.03, "mean_sizes_of_spin_moments_in_atomic_spheres_μB": {"Mo": 0.11}, "density_g_per_cm3": 5.59, "volume_Å3_per_atom": 19.29, "volume_above_vegards_law_percent": 7.0, "mean_lengths_of_the_given_structures_bonds_Å": {"Mo–S": 2.42, "Pt–S": 2.57}}, "structure": {"cell": {"a": 3.312, "c": 18.308}, "sites": [[{"Mo": 0.65, "Pt": 0.35}, "3a", 0, 0, 0], ["S", "3a", 0, 0, 0.2544], ["S", "3a", 0, 0, 0.4165]], "relaxed_in": "r²SCAN+rVV10", "starting_structure": "one between the relaxed MoS2 and PtS2, both begun in the structure of MoS2, which is a measured one from the Crystallography Open Database"}, "ground_state": {"method": "r²SCAN+rVV10", "program": "dft", "energy_above_hull_meV_per_atom": 204}, "notes_on_the_results": {"notes": ["The cell didn't keep the structure that is given, since its atoms moved up to 1.4 Å from their sites, so its values are those of a distorted form.", "PtS2 keeps this space group, but differs much from MoS2 in its atoms' places or its cell's shape, and the mixing energy and Vegard's law are taken from that form.", "Among measured and predicted phases the hull is of MoS2 (P6_3/mmc) and PtS2 (P-3m1), and lies 211 meV per atom below those end members.", "Neither end member was found to have moments, and the cell was started with parallel spins on Pt. Another cell, which was started without spin, gave a mixing energy of −4.8 meV per atom, at x = 0.35. No other start was tried, so a lower state may exist.", "The structure is the supercell's average, in MoS2's symmetry, and the atoms lie up to 1.42 Å from its sites. A learned potential took the relaxation's first steps, and DFT finished it."]}, "run_times": {"this_property": ["r²SCAN+rVV10 single point (3 atoms, 196 k-points, spin-polarised): 3 s on 4 vCPUs (AMD EPYC).", "r²SCAN+rVV10 relaxation, 2 runs (3 atoms): 4 s (196 k-points, 8 steps) and 4 s (722 k-points, 3 steps) on 4 vCPUs (AMD EPYC).", "r²SCAN+rVV10 single point with band energies, 2 runs (3 atoms, 196 k-points): 3 s (bands at 38 k-points) and 4 s (bands at 151 k-points) on 4 vCPUs (AMD EPYC).", "The learned potential PET-MAD, first guess at the structure, which DFT may not use (3 atoms): 13 s on 4 vCPUs (AMD EPYC).", "r²SCAN+rVV10 single point, 8 runs: from 7 s (3 atoms, 784 k-points, light settings) to 14 s (3 atoms, 700 k-points, spin-polarised, light settings) on 4 vCPUs (Intel Xeon), summing to 81 s.", "r²SCAN+rVV10 single point, 4 runs: from 10 s (6 atoms, 350 k-points, spin-polarised, light settings) to 5.0 min (60 atoms, 100 k-points, spin-polarised) on 16 vCPUs, summing to 8.3 min.", "r²SCAN+rVV10 relaxation, 4 runs (3 atoms): from 10 s (864 k-points, 2 steps) to 18 s (864 k-points, 9 steps) on 4 vCPUs (Intel Xeon), summing to 49 s.", "r²SCAN+rVV10 relaxation, 3 runs: from 18 s (3 atoms, 4,000 k-points, 6 steps) to 5.7 min (60 atoms, 36 k-points, 6 steps) on 16 vCPUs (Intel Xeon), summing to 11 min.", "r²SCAN+rVV10 single point with band energies (3 atoms, 864 k-points, bands at 396 k-points): 11 s on 4 vCPUs (Intel Xeon).", "r²SCAN+rVV10 single point with band energies, 3 runs (60 atoms, 100 k-points, spin-polarised): from 9.6 min (bands at 15 k-points) to 22 min (bands at 108 k-points) on 16 vCPUs (Intel Xeon), summing to 42 min.", "The learned potential PET-OMat, relaxations of the shaken end members, with the choice of their supercell (60 atoms): 2.8 min on 4 vCPUs (AMD EPYC).", "icet and the learned potential PET-OMat, search for a special quasirandom structure, and its relaxation to start DFT from (60 atoms): 2.1 min on 4 vCPUs (AMD EPYC).", "r²SCAN+rVV10 relaxation, unconverged, 4 runs (60 atoms, 36 k-points, 6 steps): from 4.4 min to 12 min (spin-polarised) on 16 vCPUs (Intel Xeon), summing to 38 min.", "HSE06 single point with band energies, 3 runs (60 atoms, 8 k-points, spin-polarised): from 6.7 min (bands at 1 k-point) to 15 min (bands at 7 k-points) on 32 vCPUs (Intel Xeon), summing to 29 min.", "PBEsol+U single point, 5 runs (60 atoms, 4 k-points, spin-polarised): 25 to 39 s each on 16 vCPUs (Intel Xeon), summing to 2.8 min.", "PBEsol+U search for the lowest filling of the orbitals (60 atoms, 4 k-points, spin-polarised, light settings): 8.5 min on 16 vCPUs (Intel Xeon).", "Together these used 46 vCPU-hours.", "Its runs, timed or not, include those on its pure end members."]}}